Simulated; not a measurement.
{"formula": "Rb2KNpF6", "space_group": "P2_1/c", "property": "relaxed structure and formation energy", "method": {"name": "r²SCAN+U (U = 1 eV on Np)", "program": "dft", "known_error": "On 18 oxides and halides of Np and Pu in our tests, each left out of the fit of its elements' energies, it missed measured formation enthalpies by 0.04 eV per atom on average, but, partly against estimated enthalpies, it put some halides 0.05 to 0.27 too low."}, "notes": ["A learned potential took the relaxation's first steps, and DFT finished it. No distortion of lower symmetry was looked for, except any that an order of spins or orbitals brings, so the crystal may be unstable against one.", "The values with spin–orbit coupling rest on a further run, with no atom moved and the spins started along c. All the others leave it out.", "The hull is built from a list of measured and predicted phases of these elements, in the same method. Most of those were relaxed by a learned potential and then loosely by DFT, which in a few left the potential's cell as it was.", "The energies of the metals with a U, and of O₂, F₂ and Cl₂, each have a shift that is fitted to measured formation enthalpies.", "In our tests on halides, partly against estimated enthalpies, the method favoured trivalent Np too much, by up to 0.25 eV per atom, which bears on the energy above the hull.", "A label such as F1 counts that element's sites, in the structure's order.", "The formation energy is relative to bcc Rb, bcc K, Np's fitted energy and F₂'s fitted energy.", "Our list of phases has no other structure of this formula, so none was compared.", "The moments on neptunium are the spins alone, without the orbital moment, which opposes the spin and is usually as large or larger. The real moments on neptunium, and their order, may be quite different, or they may vanish.", "Neptunium has no stable isotope, so this crystal is radioactive.", "The formation energy isn't corrected for spin–orbit coupling.", "In our tests on NpO₂ and PuO₂, the gap in r²SCAN+U was 0.9 to 1.4 eV too narrow (against the measured gaps in McCleskey et al., J. Appl. Phys. 113, 013515, 2013).", "With spin–orbit coupling a gap in r²SCAN+U is usually too narrow, so it needn't be nearer the real one than the gap without.", "r²SCAN+U can choose the wrong magnetic order, or give one to a crystal that really has none."], "caution": "Some of these results are doubtful; see the notes after them.", "structure": {"cell": {"a": 6.567, "b": 6.85, "c": 11.398, "beta": 124.93}, "sites": [["Rb", "4e", 0.2356, 0.0537, 0.7534], ["K", "2a", 0, 0, 0], ["Np", "2d", 0.5, 0, 0.5], ["F", "4e", 0.1651, 0.1929, 0.442], ["F", "4e", 0.2601, 0.7212, 0.4421], ["F", "4e", 0.3752, 0.0513, 0.267]], "relaxed_in": "r²SCAN+U (U = 1 eV on Np)", "before_relaxation": {"source": "a calculated one from the Alexandria database", "space_group": "P2_1/c", "cell": {"a": 6.636, "b": 6.853, "c": 11.494, "beta": 124.69}, "sites": [["Rb", "4e", 0.2327, 0.0503, 0.7476], ["K", "2a", 0, 0, 0], ["Np", "2d", 0.5, 0, 0.5], ["F", "4e", 0.1723, 0.1853, 0.452], ["F", "4e", 0.2591, 0.7257, 0.4388], ["F", "4e", 0.3732, 0.0451, 0.2694]]}}, "values": {"formation_energy_eV_per_atom": -3.398, "energy_above_hull_meV_per_atom": 48, "band_gap_eV": 1.79, "gap_is_direct": true, "least_direct_gap_eV": 1.79, "density_g_per_cm3": 4.43, "volume_Å3_per_atom": 21.02, "magnetic_order": "ferromagnetic", "kind_of_order_is_decided_in_this_method": false, "net_moment_μB_per_formula_unit": 4.0, "band_gap_with_spin_orbit_eV": 1.43, "dimensions_of_bonding": 3, "is_polar": false, "nearest_neighbours_Å": {"Np–F": 2.31, "K–F": 2.62, "Rb–F": 2.79}, "neighbours": {"Rb": "8 F at 2.79 to 3.44 Å [1 more F at 3.95 Å]", "K": "6 F (4 at 2.62 and 2 at 2.63 Å) [KF₆ octahedron, angles 86 to 94°]", "Np": "6 F (4 at 2.31 and 2 at 2.32 Å) [NpF₆ octahedron, angles 86 to 94°]", "F1": "1 Np at 2.31 Å, 1 K at 2.62 Å and 3 Rb (1 at 2.83, 1 at 3.00 and 1 at 3.44 Å)", "F2": "1 Np at 2.32 Å, 1 K at 2.63 Å and 3 Rb (1 at 2.79, 1 at 3.10 and 1 at 3.34 Å)", "F3": "1 Np at 2.31 Å, 1 K at 2.62 Å and 2 Rb at 2.79 and 2.83 Å"}, "shortest_distances_of_other_pairs_Å": {"Rb–Np": 3.83, "Rb–K": 3.87}, "lowest_mixture_of_other_formulas": [{"formula": "RbNpF4", "space_group": "Pnma", "share_of_atoms": 0.6, "formation_energy_eV_per_atom": -3.804, "structure_is_from": "Alexandria"}, {"formula": "RbF", "space_group": "Fm-3m", "share_of_atoms": 0.2, "formation_energy_eV_per_atom": -2.881, "structure_is_from": "the Materials Project"}, {"formula": "KF", "space_group": "Fm-3m", "share_of_atoms": 0.2, "formation_energy_eV_per_atom": -2.939, "structure_is_from": "the Materials Project"}], "energy_above_that_mixture_meV_per_atom": 48}, "notes_on_the_results": {"notes": ["The lowest orders that were compared lie within 1 meV per magnetic atom of each other, so in this method the crystal would order only below about 10 K, if at all, unless other pairs of spins couple more strongly.", "The magnetic order is undecided, since the lowest states are too close to rank with confidence.", "The gap depends on the order: in r²SCAN+U and on the same k-points, another state, with opposed spins and no net moment, has a gap that is 0.06 eV wider.", "Occupations of the f shells' natural orbitals, out of 1 for each spin, with U = 1 eV on Np: Np, majority 1.00 × 4, 0.04 × 2, 0.01 and minority 0.04 × 2, 0.03, 0.02, 0.01 × 2, 0.00. These 5f orbitals are found without spin–orbit coupling, which would mix them, so the real states are combinations of them.", "The electrons with a U may settle in several states, and this is the lowest that a search found in this cell.", "The band gap is direct, at Γ. Both edges of the gap belong to the majority spin."]}, "run_times": {"relaxation_and_ground_state": ["The learned potential PET-OMat, first guess at the structure, which DFT may not use (20 atoms): 11 s on 4 vCPUs (AMD EPYC).", "r²SCAN+U single point, 7 runs (20 atoms, spin-polarised): from 40 s (18 k-points, light settings) to 6.9 min (24 k-points) on 4 vCPUs (Intel Xeon), summing to 13 min.", "r²SCAN+U single point, 9 runs (spin-polarised): from 12 s (40 atoms, 12 k-points, light settings) to 3.5 min (20 atoms, 96 k-points) on 16 vCPUs, summing to 8.4 min.", "r²SCAN+U search for the lowest filling of the orbitals, 2 runs (20 atoms, 8 k-points, spin-polarised, light settings): 68 s to 9.2 min each on 4 vCPUs (Intel Xeon).", "r²SCAN+U relaxation (20 atoms, 24 k-points, spin-polarised, 8 steps): 82 s on 16 vCPUs (AMD EPYC).", "r²SCAN+U single point with band energies, 3 runs (20 atoms, spin-polarised): from 31 s (18 k-points, bands at 13 k-points) to 61 s (96 k-points, bands at 5 k-points) on 16 vCPUs, summing to 2.1 min.", "r²SCAN+U+SOC single point with band energies, 2 runs (20 atoms, 18 k-points): 93 s (bands at 13 k-points) and 14 min (with a search for the band edges over many further k-points) on 16 vCPUs.", "Together these used 9.0 vCPU-hours."]}}